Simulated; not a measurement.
{"formula": "SrCaTeSe", "space_group": "R3m", "property": "point defect", "of": {"defect": "interstitial H"}, "method": {"name": "HSE06 supercell at one k-point, with the atoms held where r²SCAN+rVV10 left them after a search in PBEsol, and corrected for its size", "program": "VASP 6.6.1, with our DFT code for the band gap and the permittivities, and pydefect 0.10.1 for the correction", "known_error": "Hydrogen's levels were 0.09 eV from measured ones on average in eight semiconductors."}, "notes": ["Charges from +1 to −1 were calculated, in a supercell of 48 atoms whose images lie 11.8 Å apart. There, at one mean-value k-point, away from Γ, VASP relaxed eleven defect structures with PBEsol, and then, with r²SCAN+rVV10, the best at each charge that the defect held. A relaxation stops, often at its first step in the second functional, once it is predicted to gain under 4 meV more in the first or 8 meV in the second, and that gain is counted. One that runs out of steps may have up to 50 meV left. The size correction (after Kumagai and Oba) uses a static permittivity of 10.8 to 10.9 by axis.", "Only its likeliest places were calculated, so a lower one may have been missed. Only the nearest neighbours are listed, so longer bonds may be left out.", "The remaining notes are on the crystal's structure and ground state.", "The gap in r²SCAN+rVV10 is typically 20 to 30% too narrow, by our tests.", "With spin–orbit coupling a gap in r²SCAN+rVV10 is usually too narrow, so it needn't be nearer the real one than the gap without."], "caution": "Some of these results are doubtful; see the notes after them.", "values": {"host_band_gap_eV": 2.41, "stable_charges": [1, -1], "transition_levels": [{"charges": "+1/-1", "above_valence_band_eV": 1.09, "below_conduction_band_eV": 1.32}]}, "structure": {"cell": {"a": 4.442, "c": 21.86}, "sites": [["Sr", "3a", 0, 0, 0], ["Ca", "3a", 0, 0, 0.4895], ["Te", "3a", 0, 0, 0.2401], ["Se", "3a", 0, 0, 0.7486]], "relaxed_in": "r²SCAN+rVV10", "starting_structure": "a calculated one from the Alexandria database"}, "ground_state": {"method": "r²SCAN+rVV10", "program": "our DFT code", "energy_above_hull_meV_per_atom": 42, "magnetic_order": "none"}, "notes_on_the_results": {"notes": ["VASP then ran HSE06 on four of the defect's structures and on the perfect cell, with the atoms held. Those are the states that were stable in r²SCAN or might become so, and the hybrid hasn't tested any other charge. The valence-band top is the perfect cell's highest level, moved by r²SCAN's step from its k-point to the true top, and the gap of 2.4 eV is HSE06's by our DFT code. These values leave out spin–orbit coupling, which narrows the ground state's gap by 0.24 eV.", "As the Fermi level rises through the gap, the defect's charge goes from +1 to −1. (+1/−1) lies 1.09 eV above the valence-band top and 1.32 eV below the conduction-band bottom. It takes more than one electron at once (negative U), and there the charge 0 lies 0.48 eV higher.", "Counting from the valence-band top, the study from r²SCAN+rVV10's energies, in the same gap, has (+1/−1) at 1.02 eV.", "At a charge of +1, it has 1 Te at 1.72 Å. At a charge of −1, it has 1 Ca at 2.29 Å and 3 Sr at 2.48 Å.", "HSE06 often makes so wide a gap too narrow, by a few tenths of an eV or, in the widest, by over 2 eV, so levels may lie further from one edge or both than is given, and one just inside the true gap may be missed."]}, "run_times": {"this_property": ["Our DFT code, r²SCAN single point, 2 runs (4 atoms): 6 s (108 k-points) and 10 s (338 k-points) on 4 vCPUs (AMD EPYC).", "Our DFT code, r²SCAN single point with band energies, 2 runs (4 atoms, 108 k-points): 8 s (bands at 8 k-points) and 13 s (bands at 69 k-points) on 4 vCPUs (AMD EPYC).", "Our DFT code, HSE06 single point (4 atoms, 108 k-points): 14 s on 16 vCPUs (AMD EPYC).", "Our DFT code, r²SCAN single point with band energies (4 atoms, 196 k-points, bands at 4 k-points): 7 s on 4 vCPUs (AMD EPYC).", "Our DFT code, r²SCAN DFPT Γ-point phonons, permittivity and Born charges with their ground state (4 atoms, 108 k-points, further k-points of its own for the field's response): 47 s on 4 vCPUs (AMD EPYC).", "pydefect, finite-size charge corrections, 18 runs: 1 to 3 s each on 4 vCPUs (AMD EPYC), summing to 31 s.", "Its runs, timed or not, include those on the perfect crystal, and the semilocal search for the defect's structures."]}}